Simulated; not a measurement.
{"material": "amorphous Ti₀.₇Sc₀.₃O₁.₈₅ on In₂AsP", "family": "amorphous insulators on silicon, germanium and other cubic channels", "design": {"channel": "In2AsP", "host": "Ti", "guest": "Sc", "share": 0.3, "nitrogen": 0}, "what": "one cell of amorphous Ti₀.₇Sc₀.₃O₁.₈₅", "formula": "Sc12Ti28O74", "method": "Quenched from the melt with the learned potential PET-MAD, which also gave the vibrations, and relaxed with its cell in r²SCAN (our DFT code). The gap with vibrations is from one snapshot, so its difference from the gap at rest is noisy. A gap is at Γ. It passes over one filled level for every 20 anions, and up to as many empty ones that are spread over fewer than ten atoms. The number of empty levels that are passed over is 3 in r²SCAN, 2 in HSE06, and in dielectric-dependent PBE0 2 at rest and 1 in the snapshot. So those four gaps may not all end on the same level. With 1 empty level passed over in each, and the same filled ones, the gaps would be 3.36, 4.54, 5.01 and 4.89 eV. Our DFT code is version 0.2.0, and VASP is version 6.6.1, in our patched build r10. PET-MAD gives forces in two ways, as the gradient of its energy and by a quicker direct prediction, which needn't agree with it. This cell was quenched with the gradient, and the glasses in the method's own check against measurements with the direct forces. The optical permittivity is from r²SCAN in VASP.", "check_against_measurements": {"summary": "This method failed its check, against internal photoemission from one group on 12 channels and photoemission from seven groups on silicon. Between channels, a change in the insulator's conduction edge over the channel's valence edge was 0.68 eV off (root mean square), where 0.5 was allowed and predicting no change gives 0.70. A change of insulator was 0.69 eV off for electrons, against 0.64, and 0.87 for holes, against 0.92. Without silica, both were about twice as far off as predicting no change. Against internal photoemission, the conduction edges of insulators other than silica lay 0.5 eV too low on silicon, on average, and 0.5 eV too high on germanium. Barriers for holes were 0.7 eV too high on average, and Al₂O₃'s and HfO₂'s on silicon 0.9 to 2.3 eV too high. Nine of the alloy channels weren't compared, SiGe among them. The channel's gap, which the barrier for electrons subtracts, is unchecked, as are the density, the permittivity and the bonds.", "properties": {}}, "caveats": ["By our own rule, a cell is partly crystallised if its cations' strongest Bragg peak is over half a perfect crystal's. Glassy ones have 0.15 to 0.4 of it, and some lie between.", "The hybrid's gaps of these glasses can miss those of real films by about 2 eV either way. Silica's is 9.9 eV against a measured 8.9 (Afanas'ev and Stesmans, 2000)."], "quench_ps": 14.7, "partly_crystallised": false, "density_g_cm3": 3.402, "optical_permittivity_zz": 4.582, "gap_ev": {"r2scan": 3.504, "hse06": 4.707, "dielectric_dependent_pbe0": 5.172, "dielectric_dependent_pbe0_with_vibrations": 4.886}, "cations": {"Sc": {"anions_around": 6.333, "median_bond_angstrom": 2.139}, "Ti": {"anions_around": 5.25, "median_bond_angstrom": 1.918}}, "largest_force_left_ev_angstrom": 0.054, "structure_from_learned_potential": {"lattice_angstrom": [[11.463, 0.0, 0.0], [0.0, 11.463, 0.0], [0.0, 0.0, 11.463]], "sites_fractional": [["O", 0.1416, 0.771, 0.6847], ["O", 0.9554, 0.8329, 0.9222], ["O", 0.9367, 0.8382, 0.5948], ["O", 0.9318, 0.4754, 0.3941], ["Ti", 0.4849, 0.8683, 0.9646], ["Ti", 0.2474, 0.6515, 0.6041], ["Sc", 0.8517, 0.1619, 0.4019], ["Ti", 0.4216, 0.8962, 0.3281], ["O", 0.1975, 0.4277, 0.3495], ["O", 0.6667, 0.094, 0.4096], ["O", 0.1776, 0.0638, 0.4516], ["Ti", 0.6073, 0.1021, 0.2639], ["O", 0.9584, 0.0869, 0.2691], ["O", 0.3375, 0.1292, 0.0599], ["O", 0.3595, 0.3546, 0.1215], ["Ti", 0.6378, 0.0024, 0.79], ["Sc", 0.2288, 0.7474, 0.8475], ["O", 0.2311, 0.1819, 0.7157], ["O", 0.5567, 0.7708, 0.0699], ["Sc", 0.9718, 0.7613, 0.7522], ["O", 0.5977, 0.4962, 0.1407], ["Ti", 0.3792, 0.2059, 0.1871], ["O", 0.3706, 0.9098, 0.0666], ["Ti", 0.4144, 0.9263, 0.6765], ["O", 0.8899, 0.9983, 0.0785], ["O", 0.6234, 0.1559, 0.8338], ["Ti", 0.8834, 0.1571, 0.129], ["O", 0.7816, 0.7831, 0.0569], ["O", 0.4522, 0.4682, 0.8913], ["O", 0.851, 0.6846, 0.4458], ["O", 0.8104, 0.9721, 0.8068], ["O", 0.0336, 0.2516, 0.3952], ["O", 0.1936, 0.7582, 0.4717], ["Ti", 0.9885, 0.4321, 0.0731], ["O", 0.6261, 0.6134, 0.4527], ["O", 0.5846, 0.8869, 0.6694], ["O", 0.9399, 0.593, 0.0625], ["O", 0.6921, 0.8596, 0.4829], ["O", 0.0036, 0.4015, 0.925], ["Ti", 0.8187, 0.9119, 0.9604], ["Ti", 0.1739, 0.0503, 0.7769], ["Ti", 0.6106, 0.9981, 0.5356], ["O", 0.6407, 0.9758, 0.1808], ["Ti", 0.1544, 0.7679, 0.3184], ["O", 0.4577, 0.8781, 0.4783], ["O", 0.6955, 0.4334, 0.3332], ["O", 0.5441, 0.2467, 0.2176], ["O", 0.6484, 0.9276, 0.9365], ["Ti", 0.4738, 0.4415, 0.0382], ["O", 0.3904, 0.5958, 0.538], ["Ti", 0.2675, 0.4841, 0.2099], ["Ti", 0.6836, 0.3632, 0.1949], ["Ti", 0.7018, 0.2721, 0.9005], ["O", 0.3896, 0.769, 0.6735], ["O", 0.8248, 0.1959, 0.9769], ["O", 0.8872, 0.0226, 0.488], ["O", 0.2514, 0.2076, 0.2771], ["Ti", 0.7809, 0.5427, 0.4483], ["Sc", 0.9981, 0.2326, 0.9078], ["O", 0.0089, 0.3857, 0.6037], ["Ti", 0.0566, 0.4107, 0.4527], ["Ti", 0.7269, 0.5556, 0.7664], ["O", 0.6071, 0.3256, 0.0124], ["Sc", 0.4446, 0.6094, 0.7928], ["O", 0.2281, 0.643, 0.2492], ["O", 0.9188, 0.2158, 0.7555], ["O", 0.2747, 0.8615, 0.2756], ["Ti", 0.9631, 0.9169, 0.2269], ["O", 0.7633, 0.2035, 0.2289], ["O", 0.7822, 0.482, 0.594], ["O", 0.4661, 0.0678, 0.5876], ["Ti", 0.3238, 0.4573, 0.4618], ["Sc", 0.5445, 0.7246, 0.5604], ["O", 0.4094, 0.4837, 0.3258], ["O", 0.1375, 0.0159, 0.1616], ["Sc", 0.3413, 0.7351, 0.1263], ["O", 0.2758, 0.5975, 0.7549], ["O", 0.8449, 0.6503, 0.7514], ["O", 0.4631, 0.9711, 0.8256], ["O", 0.3445, 0.3157, 0.518], ["Ti", 0.1206, 0.1321, 0.3236], ["Sc", 0.1052, 0.9025, 0.5544], ["Ti", 0.0357, 0.7142, 0.0119], ["Sc", 0.7578, 0.5909, 0.072], ["Sc", 0.8791, 0.0687, 0.6599], ["Ti", 0.8678, 0.3431, 0.6566], ["O", 0.9992, 0.2564, 0.1024], ["O", 0.5933, 0.6226, 0.6988], ["O", 0.3857, 0.5681, 0.107], ["O", 0.4493, 0.0552, 0.2875], ["Sc", 0.5548, 0.5839, 0.2971], ["O", 0.1791, 0.5237, 0.5369], ["O", 0.2276, 0.9296, 0.8819], ["Ti", 0.8495, 0.8429, 0.4559], ["O", 0.0439, 0.0085, 0.6992], ["O", 0.7055, 0.6663, 0.2315], ["O", 0.8246, 0.2389, 0.5526], ["O", 0.1356, 0.4611, 0.1257], ["O", 0.8229, 0.8733, 0.2811], ["Sc", 0.3051, 0.1511, 0.5653], ["O", 0.4069, 0.739, 0.907], ["O", 0.8172, 0.4172, 0.1204], ["O", 0.0378, 0.7857, 0.1773], ["O", 0.0308, 0.8777, 0.3755], ["Ti", 0.2259, 0.0182, 0.0324], ["O", 0.196, 0.7386, 0.0267], ["O", 0.7001, 0.0666, 0.6421], ["Ti", 0.6751, 0.8108, 0.1763], ["O", 0.0707, 0.6607, 0.8685], ["O", 0.491, 0.7649, 0.2737], ["O", 0.7557, 0.3837, 0.7923], ["O", 0.2626, 0.9731, 0.6448], ["O", 0.6887, 0.5764, 0.9172], ["O", 0.1271, 0.1151, 0.9274]]}, "structure_after_r2scan": {"lattice_angstrom": [[11.273, -0.121, -0.172], [-0.121, 11.335, 0.079], [-0.172, 0.079, 11.708]], "sites_fractional": [["O", 0.1501, 0.7647, 0.6852], ["O", 0.9678, 0.8452, 0.9244], ["O", 0.9533, 0.831, 0.5768], ["O", 0.9293, 0.4718, 0.4002], ["Ti", 0.4977, 0.8621, 0.9676], ["Ti", 0.2549, 0.6527, 0.6051], ["Sc", 0.8456, 0.1712, 0.4025], ["Ti", 0.4512, 0.8933, 0.3076], ["O", 0.1904, 0.4222, 0.3499], ["O", 0.6604, 0.1052, 0.4135], ["O", 0.1788, 0.073, 0.4886], ["Ti", 0.5951, 0.1092, 0.2716], ["O", 0.9553, 0.0976, 0.2653], ["O", 0.33, 0.1183, 0.0732], ["O", 0.3321, 0.3456, 0.132], ["Ti", 0.6455, 0.0066, 0.7889], ["Sc", 0.2339, 0.7338, 0.8475], ["O", 0.2286, 0.1845, 0.7239], ["O", 0.5746, 0.7642, 0.0683], ["Sc", 0.977, 0.7827, 0.7489], ["O", 0.5877, 0.4951, 0.1354], ["Ti", 0.3573, 0.1952, 0.1993], ["O", 0.3822, 0.9011, 0.0629], ["Ti", 0.4197, 0.9258, 0.685], ["O", 0.8822, 0.0063, 0.0808], ["O", 0.6253, 0.1611, 0.8252], ["Ti", 0.8796, 0.1641, 0.1311], ["O", 0.7942, 0.7884, 0.0586], ["O", 0.4277, 0.4488, 0.9038], ["O", 0.8521, 0.6873, 0.4331], ["O", 0.8154, 0.9728, 0.8038], ["O", 0.0259, 0.2486, 0.4164], ["O", 0.1944, 0.7635, 0.4696], ["Ti", 0.9776, 0.4395, 0.0639], ["O", 0.627, 0.6117, 0.4488], ["O", 0.5892, 0.8876, 0.6705], ["O", 0.9221, 0.5972, 0.0404], ["O", 0.703, 0.8621, 0.4913], ["O", 0.0021, 0.4043, 0.9217], ["Ti", 0.8259, 0.9179, 0.9592], ["Ti", 0.1724, 0.0482, 0.7803], ["Ti", 0.6126, 0.9965, 0.5369], ["O", 0.6021, 0.9499, 0.2274], ["Ti", 0.1691, 0.7755, 0.3155], ["O", 0.4823, 0.8794, 0.4555], ["O", 0.6963, 0.4339, 0.3273], ["O", 0.5327, 0.2518, 0.2139], ["O", 0.6581, 0.9379, 0.943], ["Ti", 0.4554, 0.4221, 0.0468], ["O", 0.3917, 0.5998, 0.5239], ["Ti", 0.2583, 0.4821, 0.212], ["Ti", 0.6784, 0.3646, 0.1913], ["Ti", 0.6981, 0.2793, 0.9013], ["O", 0.3908, 0.7727, 0.6525], ["O", 0.8219, 0.2001, 0.9733], ["O", 0.8947, 0.0303, 0.4854], ["O", 0.2204, 0.1797, 0.2775], ["Ti", 0.7824, 0.5462, 0.4488], ["Sc", 0.0001, 0.2332, 0.9121], ["O", 0.0126, 0.3918, 0.6121], ["Ti", 0.0566, 0.4114, 0.4615], ["Ti", 0.7287, 0.5633, 0.757], ["O", 0.5997, 0.3206, 0.0112], ["Sc", 0.4674, 0.5933, 0.815], ["O", 0.2382, 0.6452, 0.2551], ["O", 0.9238, 0.2179, 0.7567], ["O", 0.2906, 0.8674, 0.2666], ["Ti", 0.982, 0.919, 0.2138], ["O", 0.7533, 0.2025, 0.226], ["O", 0.7881, 0.4945, 0.6003], ["O", 0.4674, 0.0607, 0.5899], ["Ti", 0.323, 0.458, 0.4574], ["Sc", 0.5376, 0.7182, 0.5536], ["O", 0.407, 0.4752, 0.3235], ["O", 0.1147, 0.9751, 0.1217], ["Sc", 0.3464, 0.7278, 0.1296], ["O", 0.2948, 0.5959, 0.7506], ["O", 0.8335, 0.6793, 0.7581], ["O", 0.4737, 0.9678, 0.8293], ["O", 0.3478, 0.3185, 0.5213], ["Ti", 0.1027, 0.1203, 0.3594], ["Sc", 0.1211, 0.9031, 0.5557], ["Ti", 0.0345, 0.7159, 0.0061], ["Sc", 0.7369, 0.5978, 0.0561], ["Sc", 0.8845, 0.0766, 0.6575], ["Ti", 0.8699, 0.3485, 0.6603], ["O", 0.9975, 0.2642, 0.0985], ["O", 0.5872, 0.6118, 0.689], ["O", 0.3743, 0.5575, 0.1048], ["O", 0.4373, 0.0716, 0.2984], ["Sc", 0.5544, 0.5764, 0.2946], ["O", 0.1814, 0.5232, 0.534], ["O", 0.2324, 0.9215, 0.8775], ["Ti", 0.8524, 0.8497, 0.45], ["O", 0.0392, 0.9901, 0.706], ["O", 0.7121, 0.6623, 0.227], ["O", 0.8257, 0.2459, 0.5538], ["O", 0.12, 0.4808, 0.1278], ["O", 0.8313, 0.8787, 0.28], ["Sc", 0.3111, 0.1566, 0.5827], ["O", 0.4167, 0.7344, 0.9025], ["O", 0.8073, 0.4205, 0.1113], ["O", 0.0361, 0.7707, 0.1956], ["O", 0.0671, 0.9226, 0.3546], ["Ti", 0.2254, 0.999, 0.0217], ["O", 0.1968, 0.7383, 0.0261], ["O", 0.7044, 0.071, 0.6418], ["Ti", 0.6969, 0.8101, 0.184], ["O", 0.065, 0.6653, 0.8649], ["O", 0.483, 0.741, 0.2661], ["O", 0.7593, 0.3916, 0.7947], ["O", 0.2662, 0.9745, 0.6601], ["O", 0.6579, 0.5783, 0.9004], ["O", 0.1284, 0.1079, 0.9255]]}, "run_times": ["r²SCAN and HSE06 on the channel's crystal in our DFT code (8 atoms): 118 s on 16 vCPUs (AMD EPYC).", "melt and quench of the insulator on the channel with PET-MAD, 10 runs (251 atoms): 640 to 1,370 s each on 16 vCPUs (AMD EPYC, Intel Xeon).", "r²SCAN relaxation of the stack in our DFT code, 10 runs (251 atoms): 369 to 753 s each on 16 vCPUs (AMD EPYC, Intel Xeon).", "melt, quench and vibrations of the glass with PET-MAD, on its energy's gradient, 6 runs (114 atoms): 3,923 to 4,163 s each on 4 vCPUs (AMD EPYC).", "r²SCAN relaxation of the glass in our DFT code, 6 runs (114 atoms): 209 to 2,158 s each on 16 vCPUs (AMD EPYC, Intel Xeon).", "levels of the glass in our DFT code, once with HSE06 and twice with dielectric-dependent PBE0, 6 runs (114 atoms): 312 to 737 s each on 16 vCPUs (AMD EPYC, Intel Xeon)."]}